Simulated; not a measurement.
{"formula": "Mg6GaGe2", "space_group": "Immm", "property": "electric field gradients and quadrupole couplings", "method": {"name": "r²SCAN", "program": "dft", "known_error": "In our tests on 74 crystals, 83 quadrupole couplings of various elements lay typically 10% from the measured ones, and within 25% four times in five, though small ones can be far off."}, "notes": ["The gradients are for atoms at rest. Vzz is the tensor's principal value of largest size. A coupling is the size of eQVzz/h, for the isotope's tabulated quadrupole moment Q (Stone, IAEA, INDC(NDS)-0833, 2021). A site's number counts its element's sites in the structure's order."], "caution": "Some of these results are doubtful; see the notes after them.", "values": {"sites": {"Mg1": {"Vzz_1e21_V_per_m2": -0.16, "asymmetry": 0.07, "isotope": "25Mg", "quadrupole_coupling_size_MHz": 0.787, "highest_NQR_line_MHz": 0.236}, "Mg2": {"Vzz_1e21_V_per_m2": -0.31, "asymmetry": 0.25, "isotope": "25Mg", "quadrupole_coupling_size_MHz": 1.47, "highest_NQR_line_MHz": 0.437}, "Ga": {"Vzz_1e21_V_per_m2": 5.29, "asymmetry": 0.06, "Vzz_axis": "along a", "isotope": "69Ga", "quadrupole_coupling_size_MHz": 21.9, "highest_NQR_line_MHz": 10.9}, "Ge": {"Vzz_1e21_V_per_m2": -1.24, "asymmetry": 0.61, "isotope": "73Ge", "quadrupole_coupling_size_MHz": 5.86, "highest_NQR_line_MHz": 0.946}}}, "structure": {"cell": {"a": 4.481, "b": 6.429, "c": 13.632}, "sites": [["Mg", "4g", 0, 0.2531, 0], ["Mg", "8l", 0, 0.2515, 0.3341], ["Ga", "2b", 0, 0.5, 0.5], ["Ge", "4j", 0.5, 0, 0.3327]], "relaxed_in": "r²SCAN", "starting_structure": "a calculated one, made by putting other elements into a structure from the Materials Project or the Crystallography Open Database and relaxing it with the learned potential PET-OMat"}, "ground_state": {"method": "r²SCAN", "program": "dft", "energy_above_hull_meV_per_atom": 31, "magnetic_order": "none"}, "notes_on_the_results": {"notes": ["By Löwdin's projections, Ga's p orbital along the axis of Vzz holds 1.24 electrons, and the two across it 1.42 each on average. These counts move charge from anions to cations, so they compare only between sites with like neighbours, and to about 0.03 electron. In our tests an imbalance of under 0.2 electron followed the gradient poorly.", "At Mg1, Mg2 and Ge, a coarser mesh of k-points may change the gradient by up to a quarter, or by 0.04 × 10²¹ V/m² where it is small."]}, "run_times": {"this_property": ["r²SCAN single point with electric field gradients, 2 runs (9 atoms): 13 s (960 k-points) and 16 s (1,944 k-points) on 16 vCPUs (AMD EPYC).", "r²SCAN single point (9 atoms, 480 k-points): 24 s on 4 vCPUs (AMD EPYC).", "Together these used 9.3 vCPU-minutes."]}}